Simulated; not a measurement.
{"property": "adsorption energy beyond DFT", "adsorbate": "N", "adsorbate_name": "nitrogen atom", "adsorbate_formula": "N", "surface": "bare Cu(111)", "series": ["Adsorption of single atoms on bare Cu(111), changing the element", "Adsorption of NHx on bare Cu(111), changing the number of H", "Adsorption of N on the close-packed faces of bare metals, changing the metal", "Adsorption of N on bare Cu, changing the face", "Adsorption of N on the metals, nitrides and oxides that meet in selective deposition, changing the surface"], "definition": "The energy of the slab with one adsorbate, less those of the relaxed clean slab and the free adsorbate, so that a negative one means binding. It has no zero-point, thermal or spin–orbit term.", "slab": "The slab was cut from the bulk crystal, with 4 atomic layers. The lowest 2 are held at the bulk's places. Its cell has 64 Cu, and one adsorbate on one side, which is 1.14 per nm².", "structures": "A value beyond DFT is from single points on r²SCAN+rVV10's lattice and structures, and not at its own minimum. The structure with the adsorbate is the lowest found in which it stays whole, from poses that learned potentials proposed. It is bonded to 3 Cu of the surface, in a hollow with no atom of the next layer beneath it.", "methods": {"RPA": "Exact exchange and the RPA's correlation on PBEsol's orbitals, with PAW, cutoffs of 570 eV for the orbitals and 200 eV for the response, and the DFT code's own corrections for that cutoff and for the mesh. It takes the whole slab, without spin, in a cell 20 Å high, with a shifted 2×2 mesh, and the free adsorbate in a box, spin-polarised, with 3 unpaired electrons. The slab has Fermi–Dirac smearing of 0.1 eV.", "the functionals": "Plane-wave PAW DFT, with a dipole correction and Gaussian smearing of 0.2 eV, extrapolated to none. r²SCAN+rVV10 relaxed the slabs at a cutoff of 570 eV with a shifted 2×2 mesh, and their energies are single points with a shifted 4×4 mesh. rev-vdW-DF2, vdW-DF2 and RPBE each relaxed the lowest structure and its references again, with no search of its own (so a looser form may be lower in it) and with the slab scaled to its own lattice, at 510 eV (570 for vdW-DF2). The free adsorbate is in a box, at Γ with 0.01 eV of smearing. The DFT code's cutoffs are the middle of a smooth edge, and its single points have its search for lower electronic states. The slab's runs have no spin, and that with the adsorbate was tested for a magnetic state."}, "known_errors": {"beyond DFT": "Against 14 measured energies of H, O, I, CH₃, CO and NO on late transition metals, RPA erred by 0.12 eV (6%) on average, which met our marks; r²SCAN+rVV10 erred by 0.54 eV (27%) in the same cases. In tests of convergence alone, a finer mesh or a higher response cutoff moved the RPA by 0.01 eV (1%) on average.", "the functionals": "Against 21 measured energies of atoms, CH₃, CO and NO on late transition metals, most at a higher coverage than ours, r²SCAN+rVV10 failed our check. It missed them by 0.55 eV on average (23% of their mean), always binding too strongly, and changes between like cases by 0.14 eV (38%). The other methods' errors in the energies were 20% in rev-vdW-DF2, 8% in vdW-DF2 and 8% in RPBE. For CO and NO alone r²SCAN+rVV10's error was 51%, and it put CO on another site on 4 of 5 metals where it is measured on top. Against the RPA on its own structures, on Cu, Ru, Mo and TiN, r²SCAN+rVV10 bound molecules more strongly by 0.42 eV on average (44%, in 38 cases), and atoms and radicals by 0.45 eV (12%, in 17). rev-vdW-DF2 did so by 21% and 13%. In 70 random cases, two searches that were at least as thorough as this one differed by over 0.05 eV in five (by up to 1.2 eV, or about 50%), and in a sixth only one of them found a minimum with the molecule whole. So a lower structure is missed in a few per cent or more. In 25 cases, 1.3 to 2 times the area moved the energy by 0.02 eV on average (1%), and 0.19 at most. On ten metallic faces two more held layers moved CO's and O's energies by 0.06 eV on average (2%), and by 0.13 at most."}, "adsorption_energy_eV": {"RPA": -3.18, "r²SCAN+rVV10": -3.61, "rev-vdW-DF2": -3.87, "vdW-DF2": -3.54, "RPBE": -3.46}, "agreement": "All the methods agree on the sign.", "structure": {"about": "In Å, from the slab's nearest atom, with z along the outward normal.", "cell_ang": [[10.07, 0.0, 0.0], [-5.035, 8.721, 0.0], [0.0, 0.0, 23.0]], "adsorbate": ["N 1.33 -0.77 0.97"], "nearest_atoms_of_the_slab": ["Cu 0.00 0.00 0.00", "Cu 1.32 -2.30 -0.01", "Cu 2.65 0.01 -0.01", "Cu 3.87 -2.23 -0.11", "Cu 1.33 2.18 -0.10", "Cu -1.22 -2.24 -0.10", "Cu 0.08 -1.49 -2.10", "Cu 1.33 0.68 -2.10", "Cu 2.58 -1.49 -2.11", "Cu 2.59 -4.42 -0.11"]}, "run_times": ["the RPA on PBEsol's orbitals, in the DFT code (65 atoms): 94 s on one H200.", "the RPA on PBEsol's orbitals, in the DFT code (64 atoms): 100 s on one H100.", "the RPA on PBEsol's orbitals, for the free adsorbate, in the DFT code (1 atoms): 12 s on one H200."]}